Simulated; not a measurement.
{"formula": "AlTaO4", "space_group": "I4_1/a", "property": "spin–orbit splittings at the band edges", "method": {"name": "r²SCAN with spin–orbit coupling", "program": "dft", "known_error": "In our tests on 11 semiconductors with no atom heavier than tellurium, r²SCAN's split-off energies were typically 5% under the measured ones (in Carrier and Wei, arXiv:cond-mat/0403409), while its gaps are usually too narrow, and its spin splittings have had only one test against measurement (Sakano et al., arXiv:1205.3005)."}, "notes": ["The bands, and so the gap, were made self-consistent with spin–orbit coupling, with no atom moved.", "The crystal has an inversion, which with time reversal keeps every level twofold, so no band's spins are split.", "Coordinates of k are in the reciprocal axes of the conventional cell.", "The remaining notes are on the crystal's structure and ground state.", "In a wide-gap oxide of Ti, V, Nb, Ta, Mo or W, the gap in r²SCAN is typically 0 to 15% below the measured edge of absorption, by our tests."], "structure": {"origin_choice": 2, "cell": {"a": 4.763, "c": 10.13}, "sites": [["Al", "4a", 0, 0.25, 0.125], ["Ta", "4b", 0, 0.25, 0.625], ["O", "16f", 0.1849, 0.0276, 0.7959]], "relaxed_in": "r²SCAN", "starting_structure": "a calculated one from the Open Quantum Materials Database"}, "values": {"r²SCAN_gap_without_the_coupling_eV": 4.14, "r²SCAN_gap_with_the_coupling_eV": 4.12, "valence_top_at": "Γ", "conduction_bottom_at": "near k = (0, 0, 0.83)", "valence_spin_splitting_meV": 0, "valence_spin_splitting_coefficient_α_eV_Å": 0, "conduction_spin_splitting_meV": 0, "conduction_spin_splitting_coefficient_α_eV_Å": 0}, "ground_state": {"method": "r²SCAN", "program": "dft", "energy_above_hull_meV_per_atom": 58, "magnetic_order": "none"}, "notes_on_the_results": {"notes": ["Without the coupling, neither edge is a threefold level that lies clear of the other bands, so no split-off energy is given.", "The remaining notes are on the crystal's structure and ground state.", "The crystal's relaxation began in space group C2/c with 12 atoms in the primitive cell, and ended within 0.03 Å of the higher symmetry of space group I4_1/a.", "The crystal lies 58 meV per atom above another structure of this formula, a measured one (COD 9004254) in space group Pbcn."]}, "run_times": {"this_property": ["r²SCAN+SOC single point with band energies (12 atoms, 75 k-points, with a search for the band edges over many further k-points): 8 s on 16 vCPUs (AMD EPYC)."]}}